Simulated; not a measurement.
{"material": "amorphous Ge₂₈Ag₉Te₆₃", "family": "selector and phase-change alloys", "design": {"base": "Te", "second": "Ge", "second_percent": 28, "third": "Ag", "third_percent": 9, "fourth": null, "fourth_percent": 0}, "nominal_atomic_percent": {"Ag": 9.0, "Ge": 28.0, "Te": 63.0}, "method": "One cell of this glass, which learned potentials quenched from the melt and DFT then relaxed. One cell's values scatter about the glass's. The melts were cooled under a load, which was chosen to bring six trial glasses near their measured densities. So fast a quench leaves more disorder than a real glass has, and the composition may really crystallise or unmix. VASP then calculated the cells in r²SCAN+rVV10 at one k-point, without spin. A cell counts as relaxed if no force is over 0.15 eV/Å. A learned potential proposes how the ions follow a strain or a field, and directions in which it slides are pinned. That can leave one cell's modulus a fifth too high. The moduli are Voigt's averages, an upper bound. Neighbours are counted within 0.4 Å of the sum of their covalent radii but not across four-membered rings, and their means are over the atoms. The mean bond length averages each kind of bond's median. The formation energy is from the elements' crystals and molecules, whose runs had their own cutoff and k-meshes, with no correction. The electrons' responses are plain r²SCAN's. The spectrum is of independent electrons on a finer mesh, with the empty bands raised by HSE06's shift. Tauc's line is fitted where α is 100,000 to 400,000 per cm. The index is at 1550 nm, from that spectrum alone. The index leaves out the defects' absorption, below the Tauc gap or under 0.25 eV in r²SCAN. A nearly gapless cell's index can be a fifth from the others'.", "check_against_measurements": {"summary": "Against measurements on chalcogenide films and glasses, this method's mean error, and its root-mean-square error in a change, were: density 3% low and 4% (32 cases, and 1 with no value); Young's modulus 14% low and 20% (32 cases); index 7% high and 11% (18 cases); dielectric constant κ 4% high and 24% (8 cases, and 2 with no value); Tauc gap 22% low and 29% (27 cases). Over amorphous materials of all sorts, they were 1% high and 2% for 50 bond lengths, and 1% high and 13% for 53 coordination numbers. Between like materials the Tauc gap did no better than predicting no change. There were too few cases to judge dielectric constant κ. No formation energy or thermal conductivity was compared.", "properties": {"density": {"bar": "met", "least_change_taken_as_resolved": "10%"}, "Young's modulus": {"bar": "missed, with an error in a change of 20%, against a bar of 13% and 44% for predicting no change", "least_change_taken_as_resolved": "22%"}, "refractive index": {"bar": "missed, with an error in a change of 11%, against a bar of 3.5% and 22% for predicting no change", "least_change_taken_as_resolved": "13%"}, "mean bond length": {"bar": "missed, with an error in a change of 2.7% among films, against a bar of 2% and 22% for predicting no change", "least_change_taken_as_resolved": "4%"}, "mean coordination number": {"bar": "missed, with an error in a change of 13% (15% among films), against a bar of 10% and 69% for predicting no change", "least_change_taken_as_resolved": "17%"}}, "failed": {"Tauc gap, between like materials": "an error in a change of 29%, against a bar of 9% and 24% for predicting no change"}}, "atoms_in_the_cell": {"Ag": 8, "Ge": 28, "Te": 62}, "density_g_per_cm3": 5.824, "youngs_modulus_gpa": 28.173, "mean_coordination": 3.184, "mean_bond_length_angstrom": 2.786, "formation_energy_ev_per_atom": 0.06, "bulk_modulus_gpa": 23.374, "shear_modulus_gpa": 10.843, "failures": [], "structure_from_the_learned_potential": {"cubic_cell_side_angstrom": 14.359, "positions_angstrom": {"Ag": [[12.925, 1.211, 11.654], [5.561, 0.817, 3.067], [0.576, 10.516, 1.363], [11.407, 8.96, 9.711], [7.805, 8.365, 0.141], [1.981, 12.835, 0.314], [1.452, 4.695, 3.056], [5.727, 6.797, 3.159]], "Ge": [[7.462, 7.012, 11.18], [10.426, 0.022, 7.501], [2.006, 1.589, 4.86], [4.807, 13.613, 11.479], [0.842, 3.783, 9.117], [14.042, 7.657, 9.858], [8.569, 13.826, 11.069], [13.976, 1.727, 1.192], [0.666, 11.111, 11.471], [7.293, 7.797, 5.182], [4.511, 9.747, 11.07], [1.757, 14.021, 8.648], [10.583, 0.818, 3.777], [7.651, 3.517, 6.177], [3.551, 6.84, 10.782], [9.836, 7.161, 7.923], [5.361, 4.18, 13.692], [1.428, 4.178, 13.013], [3.838, 10.911, 3.667], [9.285, 11.397, 4.547], [7.897, 1.676, 13.58], [7.71, 11.966, 9.577], [10.884, 10.391, 0.591], [10.603, 4.445, 2.454], [3.146, 7.66, 0.094], [13.645, 11.584, 7.718], [7.18, 11.113, 1.461], [14.238, 0.097, 5.064]], "Te": [[10.167, 7.298, 11.563], [11.397, 1.539, 13.948], [10.29, 4.934, 9.482], [12.627, 10.34, 12.03], [8.968, 2.164, 2.006], [2.821, 2.092, 9.017], [4.007, 5.335, 1.203], [2.31, 10.442, 13.332], [9.28, 6.014, 5.46], [1.36, 10.137, 4.179], [5.128, 9.372, 2.04], [1.468, 6.838, 12.511], [10.301, 11.387, 8.847], [7.91, 4.901, 13.5], [4.242, 0.267, 5.532], [5.462, 7.905, 12.975], [13.552, 3.552, 7.103], [11.413, 4.403, 14.134], [4.399, 4.268, 11.242], [9.321, 9.881, 12.835], [14.041, 6.49, 4.429], [1.361, 12.346, 6.1], [13.431, 0.798, 7.618], [2.181, 4.094, 5.766], [8.683, 9.883, 6.588], [1.692, 7.558, 2.445], [3.598, 8.559, 6.492], [7.272, 12.792, 3.637], [4.863, 4.977, 5.207], [13.726, 3.849, 11.244], [11.825, 7.268, 3.007], [5.752, 6.999, 7.459], [8.184, 6.127, 1.656], [1.772, 6.2, 8.642], [14.06, 13.251, 1.894], [6.732, 8.999, 9.385], [10.317, 1.202, 10.054], [12.554, 9.961, 5.868], [5.36, 1.667, 0.246], [12.896, 8.681, 0.718], [10.106, 2.309, 6.025], [12.694, 2.497, 3.435], [12.532, 7.39, 7.515], [6.855, 3.168, 3.601], [5.946, 11.571, 12.578], [7.525, 4.588, 9.951], [0.744, 13.821, 11.245], [2.915, 0.451, 12.906], [11.606, 12.883, 10.974], [3.53, 13.256, 2.606], [9.217, 9.574, 2.626], [14.063, 4.727, 0.705], [4.079, 12.594, 9.248], [11.588, 12.567, 4.885], [6.518, 1.199, 11.032], [2.21, 2.116, 2.308], [8.554, 13.4, 13.693], [7.691, 13.57, 7.298], [11.451, 13.075, 0.772], [5.1, 10.825, 5.933], [5.981, 1.414, 7.497], [1.127, 9.93, 9.13]]}}, "structure_relaxed_by_dft": {"cubic_cell_side_angstrom": 14.552, "positions_angstrom": {"Ag": [[12.795, 1.316, 11.731], [5.773, 0.98, 2.962], [0.424, 10.256, 0.932], [10.744, 9.299, 10.066], [8.027, 8.345, 0.209], [2.085, 12.679, 0.27], [1.644, 4.568, 3.031], [5.887, 6.811, 3.308]], "Ge": [[7.383, 7.251, 11.213], [10.723, 0.339, 7.514], [2.087, 1.712, 4.963], [4.718, 13.757, 11.64], [0.813, 3.837, 9.226], [14.161, 7.613, 9.844], [8.602, 14.082, 10.935], [14.184, 1.45, 1.102], [0.542, 11.198, 11.485], [7.282, 8.058, 5.389], [4.653, 10.044, 11.396], [1.647, 14.216, 8.968], [10.731, 0.755, 3.963], [8.005, 3.703, 6.384], [3.53, 6.934, 11.086], [10.351, 7.398, 8.077], [5.424, 4.201, 14.215], [1.589, 4.017, 13.205], [4.064, 11.127, 3.728], [9.473, 11.679, 4.663], [7.656, 1.843, 13.313], [7.775, 12.322, 9.237], [10.975, 10.492, 0.703], [10.924, 4.252, 2.638], [3.244, 7.685, 0.081], [13.653, 11.655, 7.748], [7.424, 11.204, 1.549], [14.531, 0.176, 5.254]], "Te": [[10.016, 7.318, 11.802], [11.164, 1.755, 13.989], [10.128, 5.243, 9.735], [12.669, 10.439, 12.099], [9.229, 2.064, 2.102], [2.813, 2.121, 9.065], [4.059, 5.499, 1.463], [2.284, 10.405, 13.244], [9.304, 6.23, 5.765], [1.565, 10.547, 4.462], [5.362, 9.433, 2.227], [1.442, 6.731, 12.845], [10.422, 11.68, 8.788], [8.05, 4.638, 14.299], [4.337, 0.302, 5.281], [5.728, 8.006, 13.174], [13.432, 3.809, 7.43], [11.649, 4.485, 14.512], [4.519, 4.395, 11.648], [9.3, 10.191, 13.251], [0.125, 6.756, 4.026], [1.417, 12.638, 6.457], [13.61, 0.92, 7.734], [2.46, 4.306, 5.717], [8.806, 10.114, 6.675], [1.815, 8.236, 2.36], [3.493, 8.835, 6.393], [7.497, 13.053, 3.616], [5.154, 5.085, 5.476], [14.031, 3.783, 11.482], [12.156, 7.157, 2.784], [5.684, 7.239, 7.548], [8.385, 6.376, 1.988], [1.88, 6.251, 8.898], [14.322, 12.777, 1.93], [6.887, 9.197, 9.519], [10.422, 1.349, 10.049], [12.794, 9.984, 5.822], [5.366, 1.586, 0.199], [12.779, 8.57, 0.395], [10.52, 2.621, 5.994], [12.932, 2.294, 3.37], [13.012, 7.032, 7.423], [7.251, 3.192, 3.796], [6.04, 11.907, 12.845], [7.207, 4.78, 10.281], [0.551, 13.998, 11.572], [2.775, 0.357, 13.146], [11.697, 12.97, 11.1], [3.909, 13.257, 2.325], [9.479, 9.755, 2.835], [14.455, 4.251, 0.802], [3.852, 12.597, 9.523], [11.93, 12.593, 4.863], [6.397, 1.183, 10.94], [2.157, 1.892, 2.296], [8.824, 13.991, 13.603], [7.85, 14.231, 7.253], [11.848, 12.995, 0.69], [5.147, 11.064, 6.114], [5.597, 1.367, 7.595], [0.975, 9.995, 9.138]]}}, "run_times": ["melt and quench on the learned potential PET-MAD-S 1.6 (with VASP's single points, to correct its pressure), 6 runs (98 to 102 atoms): 4,287 to 7,262 s each on 4 vCPUs (AMD EPYC).", "r²SCAN+rVV10 relaxation in VASP, 6 runs (98 to 102 atoms): 695 to 1,710 s each on 16 vCPUs (AMD EPYC, Intel Xeon).", "a step, with no result, 4 runs: 97 to 104 s each on 16 vCPUs (AMD EPYC).", "r²SCAN+rVV10 elastic constants in VASP, 6 runs (98 to 102 atoms): 717 to 1,674 s each on 16 vCPUs (AMD EPYC, Intel Xeon).", "HSE06 levels in VASP, 4 runs (98 to 102 atoms): 174 to 277 s each on 16 vCPUs (AMD EPYC, Intel Xeon).", "r²SCAN optical spectrum in VASP, 4 runs (98 to 102 atoms): 501 to 633 s each on 16 vCPUs (AMD EPYC, Intel Xeon)."]}